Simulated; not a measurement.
{"formula": "Ba2AgAuSb2", "space_group": "P-6m2", "property": "Mössbauer parameters", "of": {"nucleus": "121Sb"}, "method": {"name": "r²SCAN+rVV10", "program": "dft", "known_error": "In our tests its isomer shifts missed 16 measured ones by 0.5 mm/s on average, and its quadrupole couplings missed 83 measured ones of various elements, three of them Sb's, by 10% in the median."}, "notes": ["The parameters are for atoms at rest. Velocities are for the γ ray of 37.13 keV. The coupling is eQVzz, for the ground level's tabulated quadrupole moment Q of −543 mb (Stone, IAEA, INDC(NDS)-0833, 2021). A site's number counts its element's sites in the structure's order.", "The isomer shift is against InSb, from the density at the nucleus by a straight line that is fitted to the measured shifts of 16 sites. In our tests that line put InSb itself at +0.47 mm/s, and not at zero. How well it ranks similar crystals hasn't been tested.", "Spin–orbit coupling is left out, which can move the gradients at and beside Au and Sb. In our tests it moved some heavy elements' by next to nothing, and Bi's in Bi₂Se₃ by over half."], "values": {"sites": {"Sb1": {"isomer_shift_mm_per_s": 0.97, "quadrupole_coupling_mm_per_s": 11.4, "Vzz_1e21_V_per_m2": -26.0, "asymmetry": 0, "Vzz_axis": "along c"}, "Sb2": {"isomer_shift_mm_per_s": 1.43, "quadrupole_coupling_mm_per_s": 6.19, "Vzz_1e21_V_per_m2": -14.1, "asymmetry": 0, "Vzz_axis": "along c"}}, "mean_isomer_shift_mm_per_s": 1.2}, "structure": {"cell": {"a": 4.806, "c": 9.262}, "sites": [["Ba", "2g", 0, 0, 0.2513], ["Ag", "1c", "1/3", "2/3", 0], ["Au", "1f", "2/3", "1/3", 0.5], ["Sb", "1d", "1/3", "2/3", 0.5], ["Sb", "1e", "2/3", "1/3", 0]], "relaxed_in": "r²SCAN+rVV10", "starting_structure": "a calculated one from the Open Quantum Materials Database"}, "ground_state": {"method": "r²SCAN+rVV10", "program": "dft", "energy_above_hull_meV_per_atom": 1, "magnetic_order": "none"}, "notes_on_the_results": {"notes": ["By Löwdin's projections, Sb1's valence shell holds 1.58 s and 3.89 p electrons, of which the p orbital along the axis of Vzz holds 1.45 electrons, and the two across it 1.22 each on average; Sb2's valence shell holds 1.56 s and 4.06 p electrons, of which the p orbital along the axis of Vzz holds 1.44 electrons, and the two across it 1.31 each on average. These counts move charge from anions to cations, so they compare only between sites with like neighbours, and to about 0.03 electron. In our tests such counts followed large changes of a gradient, but not always those of about 10%. In a few test crystals an s electron was worth about −19 mm/s of shift, and a p electron +1."]}, "run_times": {"this_property": ["r²SCAN+rVV10 single point with electric field gradients (6 atoms, 2,601 k-points): 15 s on 16 vCPUs (AMD EPYC).", "r²SCAN+rVV10 single point with electric field gradients (6 atoms, 1,183 k-points): 29 s on 4 vCPUs (AMD EPYC).", "r²SCAN+rVV10 single point (6 atoms, 600 k-points): 25 s on 4 vCPUs (AMD EPYC).", "Together these used 7.6 vCPU-minutes."]}}